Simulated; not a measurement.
{"formula": "TiNb14Cr", "space_group": "Cmmm", "property": "magnetic ground state among collinear orders", "method": {"name": "r²SCAN", "program": "dft", "known_error": "On metals of V to Ni other than oxides and halides in our tests, it told rightly whether a magnet has a net moment or is an antiferromagnet in 82 of 96, made strong magnets' net moments 14% too large on average, and gave moments to 13 of 22 that have no magnetic order. Its competing phases and elements may have used any of our builds. Put on one zero, their energies agreed within 0.13 meV per atom in nine of ten, but about one magnetic run in fifty ended in another state."}, "notes": ["The moments are spins alone, and a site's is that within a sphere whose radius is about 0.4 of its atom's shortest bond.", "A label such as Nb2 counts that element's sites, in the structure's order.", "Moments that are too large can reverse the polarisation's sign, as they do in iron.", "r²SCAN puts the magnetic metals Cr, Fe and Co too low in energy beside many of their compounds, so one that has been made can seem unstable, most of all where that element is among its competing phases.", "In our tests r²SCAN made most magnetic metals' net moments too large, a few by over half. A weak moment can be several times too large, and even a large one may not be real."], "caution": "Some of these results are doubtful; see the notes after them.", "values": {"magnetic_order": "ferrimagnetic", "kind_of_order_is_decided_in_this_method": true, "net_moment_μB_per_formula_unit": 0.39, "magnetisation_T": 0.016, "site_moments_μB": {"Ti": -0.72, "Nb2": -0.1, "Nb3": -0.27, "Nb6": -0.13, "Cr": 2.73}, "spin_polarisation_at_fermi_level_percent": -3, "list_of_orders": [{"order": "parallel spins on Cr with Ti opposed", "energy_meV_per_magnetic_atom": 0}, {"order": "spins opposed in none of the Cr–Cr pairs at 5.69 Å, none at 6.61 Å and all at 9.28 Å", "energy_meV_per_magnetic_atom": 16.3}, {"order": "spins opposed in all of the Cr–Cr pairs at 5.69 Å, none at 6.61 Å and all at 9.28 Å", "energy_meV_per_magnetic_atom": 20}, {"order": "spins opposed in half of the Cr–Cr pairs at 5.69 Å, none at 6.61 Å and none at 9.28 Å", "energy_meV_per_magnetic_atom": 24}]}, "structure": {"cell": {"a": 6.6, "b": 9.248, "c": 9.293}, "sites": [["Ti", "2a", 0, 0, 0], ["Nb", "2c", 0.5, 0, 0.5], ["Nb", "2d", 0, 0, 0.5], ["Nb", "4e", 0.25, 0.25, 0], ["Nb", "4f", 0.25, 0.25, 0.5], ["Nb", "8n", 0, 0.2491, 0.2439], ["Nb", "8o", 0.2514, 0, 0.2473], ["Cr", "2b", 0.5, 0, 0]], "relaxed_in": "r²SCAN", "starting_structure": "a guess, made by putting other elements into a known structure and scaling its cell"}, "ground_state": {"method": "r²SCAN", "program": "dft", "energy_above_hull_meV_per_atom": 41}, "notes_on_the_results": {"notes": ["By their coarse meshes of k-points, the list's energies can be several meV off.", "The polarisation is averaged over about 0.1 eV, and is negative since it favours the minority spin.", "This is the lowest state found from nine collinear starts. The list's distances and energies, per Cr, are from rougher runs with fewer k-points, on the structure relaxed from parallel spins. With the full k-points, and relaxed only where that promised a gain, the best other state whose large spins aren't parallel lies 14.3 meV per Cr higher. The list leaves out further states, from +38 up."]}}